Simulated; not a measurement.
{"formula": "Ba2Ni(BO3)2", "space_group": "C2/m", "property": "lattice thermal conductivity", "of": {"temperature_K": 300}, "method": {"name": "the phonons' Boltzmann equation with three-phonon, four-phonon and isotope scattering but none by spins, and wave-like tunnelling between branches, on forces from r²SCAN+U", "program": "The DFT code, phono3py 4.13 and FourPhonon 1.3, with our own scripts for the force constants", "known_error": "In our test of r²SCAN near 300 K on 44 crystals that are bonded in three dimensions, it lay typically 13% above single crystals' measured values and 50% above polycrystals', and one in ten was off by a factor of 2. None of those was a metal or a magnet, or held hydrogen."}, "notes": ["The crystal is taken as perfectly ordered, and any mixing of its elements on one kind of site, as in a solid solution, would usually lower the conductivity, and greatly if their masses differ widely.", "The conductivity is a mean over directions, for the perfect lattice as it is at 0 K, whether or not that survives to this temperature.", "The force constants were fitted to the forces in 64 randomly displaced supercells, with Born charges found by perturbation theory with PBEsol+U, on the crystal as relaxed in that, with a U of 6.2 eV on Ni.", "The strongest bonds set the cubic forces' share, which says little of a loosely held atom.", "The carriers' medians are weighted by the heat that each mode carries, and that of the free path needn't be the product of the other two. These medians follow whichever modes still carry the heat, so more scattering can raise them.", "Branches are counted from the lowest at each wavevector.", "The phonons' mesh has 810 wavevectors, and a listed mode's share of the heat is that of all its equivalent wavevectors together. The modes nearest Γ also stand for the longer waves that the mesh misses, so their shares, and those of the lowest frequencies, depend on the mesh. The four-phonon rates are sampled at random, so the lifetime and share of a mode that is scattered mostly that way can be far off.", "Tunnelling between branches is in the conductivity, and is left out of the shares of the heat and of the medians.", "An element's sites are numbered in the order in which the structure lists them.", "The heat capacity and the diffusivity too are the vibrations' alone.", "Wavevectors q are in the reciprocal axes of the conventional cell.", "The remaining notes are on the crystal's structure and ground state.", "In our tests on oxides of divalent Mn or Ni, the gap in r²SCAN with a U was mostly too narrow, by up to 1.8 eV.", "r²SCAN+U can choose the wrong magnetic order, or give one to a crystal that really has none."], "structure": {"cell": {"a": 9.321, "b": 5.301, "c": 6.242, "beta": 117.97}, "sites": [["Ba", "4i", 0.218, 0, 0.6741], ["Ni", "2a", 0, 0, 0], ["B", "4i", 0.4189, 0, 0.2271], ["O", "4i", 0.2631, 0, 0.2012], ["O", "8j", -0.002, 0.2741, 0.2409]], "relaxed_in": "r²SCAN+U (U = 2.4 eV on Ni)", "starting_structure": "a calculated one from the Open Quantum Materials Database"}, "values": {"conductivity_W_per_m_K": 2.8, "conductivity_by_axis_W_per_m_K": {"a": 3.3, "b": 3.2, "c": 2.2}, "principal_conductivities_W_per_m_K": [1.9, 3.2, 3.3], "isotopically_pure_conductivity_W_per_m_K": 2.8, "conductivity_in_100_nm_grains_W_per_m_K": 2.4, "conductivity_by_axis_within_one_100_nm_grain_W_per_m_K": {"a": 2.9, "b": 2.8, "c": 1.8}, "frequency_below_which_heat_is_carried_in_100_nm_grains_cm-1": {"50%": 69, "90%": 212}, "percent_of_heat_by_the_lowest_three_branches_in_100_nm_grains": 59, "lattice_thermal_diffusivity_mm2_per_s": 1.2, "isochoric_heat_capacity_MJ_per_m3_K": 2.34, "heat_carriers": {"median_free_path_nm": 11, "median_speed_km_per_s": 2.5, "median_lifetime_ps": 4.0, "percent_of_heat_capacity_that_carries_half_the_heat": 1.9}, "frequency_below_which_heat_is_carried_cm-1": {"50%": 61, "90%": 199}, "percent_of_heat_by_frequency_cm-1": {"0 to 50": 39, "50 to 100": 32, "100 to 150": 14, "150 to 200": 5, "200 to 250": 4, "250 to 300": 3, "over 300": 3}, "percent_of_heat_by_branch": {"1": 24, "2": 22, "3": 19, "4": 6, "5": 6, "6": 7, "7 to 33": 16}, "modes_that_carry_the_most_heat": [{"branch": 3, "at": "q = (0, 1/9, 1/9)", "equivalent_wavevectors": 4, "frequency_cm-1": 49, "speed_km_per_s": 5.5, "lifetime_ps": 11, "percent_of_heat": 3.0}, {"branch": 3, "at": "q = (0, 1/9, 0)", "equivalent_wavevectors": 2, "frequency_cm-1": 45, "speed_km_per_s": 5.7, "lifetime_ps": 11, "percent_of_heat": 1.9}, {"branch": 3, "at": "q = (0, 0, 1/9)", "equivalent_wavevectors": 2, "frequency_cm-1": 29, "speed_km_per_s": 4.2, "lifetime_ps": 22, "percent_of_heat": 1.9}, {"branch": 1, "at": "q = (1/5, 0, 0)", "equivalent_wavevectors": 2, "frequency_cm-1": 21, "speed_km_per_s": 3.0, "lifetime_ps": 33, "percent_of_heat": 1.7}, {"branch": 2, "at": "q = (1/5, 0, 0)", "equivalent_wavevectors": 2, "frequency_cm-1": 28, "speed_km_per_s": 3.4, "lifetime_ps": 23, "percent_of_heat": 1.5}, {"branch": 3, "at": "q = (1/5, 0, −1/9)", "equivalent_wavevectors": 2, "frequency_cm-1": 45, "speed_km_per_s": 5.6, "lifetime_ps": 8.2, "percent_of_heat": 1.4}, {"branch": 2, "at": "q = (0, 1/9, 1/9)", "equivalent_wavevectors": 4, "frequency_cm-1": 27, "speed_km_per_s": 3.6, "lifetime_ps": 11, "percent_of_heat": 1.3}, {"branch": 3, "at": "q = (1/5, 1/9, 0)", "equivalent_wavevectors": 4, "frequency_cm-1": 65, "speed_km_per_s": 5.2, "lifetime_ps": 4.9, "percent_of_heat": 1.2}], "heat_capacity_weighted_anharmonic_linewidth_percent_of_frequency": 2.8, "cubic_forces_at_classical_thermal_displacements_percent_of_harmonic": 15, "four_phonon_percent_of_heat_carrying_phonons_scattering": 16, "tunnelling_percent_of_conductivity": 9}, "ground_state": {"method": "r²SCAN+U", "program": "dft", "energy_above_hull_meV_per_atom": 5, "magnetic_order": "antiferromagnetic"}, "notes_on_the_results": {"notes": ["The direction of the lowest principal value lies along the normal to a and b.", "The forces are those of the antiferromagnetic state that was calculated, at 0 K. Its spins then have less symmetry than the crystal, so the fit averages the force constants over their domains, and misses the harmonic forces by 0.6%. Heat that the spins carry is left out, and so is their scattering of phonons. That scattering would lower the lattice's part, above all where the spins are disordered. In our test at 300 K, MnF₂, MnO and MnTe, and NiO and Fe₂O₃ with a U, came out at 0.7 to 1.4 times their measured conductivities, but Cr₂O₃ at 3.4 times.", "The conductivity would be 19% higher without four-phonon scattering, and 2% lower in the relaxation-time approximation.", "Our own correction for the longest sound waves, which phono3py's mesh samples poorly, gives 10% of the conductivity.", "The grains' walls are taken to scatter every phonon. The conductivity in grains includes 0.26 W/(m K) of tunnelling, which was calculated again with the walls' scattering added to the modes' widths. The values by axis within one grain include tunnelling.", "Tunnelling isn't calculated again for the mean values without four-phonon scattering and with one isotope of each element, but is held at 0.26 W/(m K).", "By the fitted force constants, the lowest optical mode at Γ is 65 cm⁻¹, with 56% of its kinetic energy on Ba and 39% on O (24% on O1 and 15% on O2); and the lowest mode of the waves that double the cell, at q = (0, 0, 1/2), is 44 cm⁻¹, moving the atoms mostly along b, with 71% of its kinetic energy on Ba and 25% on O (18% on O2). A mode can be low because its atoms are heavy, so these shares needn't show which atom is held most loosely.", "A separate calculation of its harmonic spectrum, by frozen waves, found no imaginary mode at its own wavevectors."]}, "run_times": {"this_property": ["Drawing of randomly displaced supercells: 3 s on 4 vCPUs (AMD EPYC).", "r²SCAN+U single point, 68 runs (spin-polarised): from 9 s (66 atoms, 4 k-points) to 64 s (110 atoms, 2×2×2 k-mesh) on 16 vCPUs (AMD EPYC), summing to 28 min.", "PBEsol+U single point (22 atoms, 36 k-points, spin-polarised): 14 s on 4 vCPUs (AMD EPYC).", "PBEsol+U single point (22 atoms, 144 k-points, spin-polarised): 12 s on 16 vCPUs (AMD EPYC).", "PBEsol+U relaxation (22 atoms, 36 k-points, spin-polarised, 7 steps): 16 s on 16 vCPUs (AMD EPYC).", "PBEsol+U single point with band energies, 2 runs (22 atoms, 144 k-points, spin-polarised): 24 s (bands at 29 k-points) and 28 s (bands at 147 k-points) on 16 vCPUs (AMD EPYC).", "PBEsol+U DFPT permittivity and Born charges with their ground state (22 atoms, 36 k-points, further k-points of its own for the field's response, spin-polarised): 57 s on 16 vCPUs (AMD EPYC).", "phono3py and FourPhonon, phonon Boltzmann transport with three-phonon scattering and randomly sampled four-phonon processes, after a fit of force constants to given forces (11 atoms, 810 three-phonon q-points): 7.9 min on 16 vCPUs (AMD EPYC).", "Together these used 10 vCPU-hours."]}}